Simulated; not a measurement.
{"formula": "MgCdSn2As4", "space_group": "I-4", "property": "quasiparticle band gap", "method": {"name": "G₀W₀ from r²SCAN, without phonons or spin–orbit coupling, but for the values that name the coupling", "program": "dft", "known_error": "In our tests on 16 semiconductors with heavy atoms, none an oxide, G₀W₀ from r²SCAN missed the measured band gap by 0.2 eV on average without spin–orbit coupling, and by 0.13 with it."}, "notes": ["For the gap with spin–orbit coupling, each band edge is moved as the coupling moves it in r²SCAN.", "The DFT code gives the quasiparticle levels, and our own scripts extrapolate them in plane waves and k-points and interpolate them onto a denser mesh of k-points."], "values": {"band_gap_eV": 0.9, "gap_type": "direct", "valence_top_at": "Γ", "conduction_bottom_at": "Γ", "least_direct_gap_eV": 0.9, "numerical_error_eV": 0.07, "quasiparticle_weight_at_valence_top": 0.74, "quasiparticle_weight_at_conduction_bottom": 0.76, "gap_between_the_same_states_in_r²SCAN_eV": 0.57, "gap_between_the_same_states_with_bare_exchange_eV": 5.1, "band_gap_with_spin_orbit_eV": 0.82, "least_direct_gap_with_spin_orbit_eV": 0.82}, "structure": {"cell": {"a": 6.094, "c": 11.909}, "sites": [["Mg", "2a", 0, 0, 0], ["Cd", "2c", 0, 0.5, 0.25], ["Sn", "2b", 0, 0, 0.5], ["Sn", "2d", 0, 0.5, 0.75], ["As", "8g", 0.2469, 0.2521, 0.8765]], "relaxed_in": "r²SCAN+rVV10", "starting_structure": "a calculated one from the Open Quantum Materials Database"}, "ground_state": {"method": "r²SCAN+rVV10", "program": "dft", "energy_above_hull_meV_per_atom": 0, "band_gap_eV": 0.55, "band_gap_with_spin_orbit_eV": 0.47, "magnetic_order": "none"}, "notes_on_the_results": {"notes": ["G₀W₀ starts from r²SCAN without rVV10, whose gap on this structure is 0.57 eV.", "On 64 k-points, with the screening and the empty bands cut off at 100 eV, G₀W₀'s gap is an unconverged 0.88 eV. Extrapolating the mesh, from 32 and 64 points, changes that by +0.05 eV. Extrapolating the basis, by runs with harder PAW files and cutoffs of up to 260 eV on a coarser mesh, and by a remainder that is fitted to higher cutoffs in small cells, changes it by −0.03 eV. The numerical error is about ±0.07 eV, mostly from the basis."]}, "run_times": {"this_property": ["G₀W₀@r²SCAN quasiparticle energies with their ground state, 3 runs (8 atoms): from 18 s (32 k-points, 561 bands, 100 eV screening cutoff) to 38 s (4×4×4 k-mesh, 561 bands, 100 eV screening cutoff) on 16 vCPUs (AMD EPYC), summing to 87 s.", "G₀W₀@r²SCAN quasiparticle energies with their ground state, 3 runs (8 atoms, 4 k-points): from 15 s (561 bands, 100 eV screening cutoff) to 36 s (1,131 bands, 165 eV screening cutoff) on 4 vCPUs, summing to 73 s.", "r²SCAN+rVV10 single point with band energies (8 atoms, 5×5×5 k-mesh, bands at 11 k-points): 13 s on 4 vCPUs (Intel Xeon Platinum 8488C).", "r²SCAN single point, 2 runs (8 atoms): 11 s (4×4×4 k-mesh) and 19 s (200 k-points) on 4 vCPUs (AMD EPYC).", "r²SCAN single point with band energies, 2 runs (8 atoms, 5×5×5 k-mesh): 12 s (bands at 3 k-points) and 30 s (bands at 97 k-points) on 4 vCPUs (AMD EPYC).", "r²SCAN+SOC single point with band energies (8 atoms, 75 k-points, with a search for the band edges over many further k-points): 30 s on 4 vCPUs (Intel Xeon 6975P-C).", "Together these used 36 vCPU-minutes."]}}